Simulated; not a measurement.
{"material": "amorphous SiO₂/largely crystalline HfO₂ with an oxide layer of 50% In and 50% Zr", "family": "dipole layers between amorphous silica and largely crystalline hafnia", "design": {"dopant": "Zr", "codopant": "In", "share": 50}, "added_cations_1e14_per_cm2": {"In": 3.63, "Zr": 3.63}, "method": "Learned potentials made this structure. NEP89 quenched the two films, and PET-MAD relaxed them, and then, with every mass set to 25 u, melted the middle of the stack at 5000 K, held it at 3200 K for 4.5 ps, cooled it to 1400 K in 9 ps and then to 100 K, and relaxed it. r²SCAN at 500 eV (PAW, Γ point, dipole correction) then relaxed it for up to 12 steps, towards 0.12 eV/Å. Atoms tagged 0 stayed where the potentials put them, and those tagged 2 moved as one body. The undoped stacks' and crystalline oxides' values were calculated beforehand in the DFT code, with the same PAW files. A threshold shift is the vacuum step of a blank, which is the same stack with a layer of HfO₂, less this stack's.", "check_against_measurements": "This method missed its check: for six elements, differences between mean shifts were 0.32 V off, where 0.25 was allowed and predicting no change gives 0.44. That supports a large change's direction, and not its size. The other quantities are unchecked. No measured shift was compared for In. No measured shift was compared for Zr.", "limits": "There is no silicon channel, gate metal or fixed charge, and the layer was put at the interface by hand. The potentials have no explicit long-range electrostatics. PET-MAD's energies favour large dipoles more than r²SCAN's do, so it probably exaggerates differences between layers. The slab's free faces can set its gap. The melt's height is fixed by an assumed volume for each oxide, which the added thickness mostly repeats.", "note": "This is one small glass. Its step scatters from glass to glass by 0.6 to 1.2 V, depending on the layer, so only the mean of many is a prediction. A state's shares are as the DFT code divides it among the atoms, and another division would give other shares.", "zero_of_the_shifts": "The blank only adds HfO₂ to HfO₂, which should shift nothing, yet its vacuum step lies 0.26 ± 0.05 V from that of the stack with no layer, for an unknown cause. So the zero of these shifts is unsure by about that much, and those from the blank were mostly more negative than the measured ones. This layer's mean shift is negative from the blank and positive from the stack with no layer, so the calculation doesn't show which way it moves a threshold.", "threshold_shift_of_all_cells_V": {"mean": -0.121, "standard_error": 0.066, "cells": 128, "mean_from_the_stack_with_no_layer": 0.144}, "r2SCAN": {"vacuum_step_hafnia_less_silica_eV": -2.227, "slab_gap_eV": 3.912, "highest_filled_state_shares": {"O": 0.95, "Si": 0.03, "Hf": 0.0, "Zr": 0.0, "In": 0.02}, "lowest_empty_state_shares": {"O": 0.52, "Si": 0.02, "Hf": 0.16, "Zr": 0.02, "In": 0.27}, "threshold_shift_V": 0.838, "largest_force_left_eV_per_angstrom": 0.705, "dopants": {"In": {"effective_coordination_number": 4.85, "oxygen_bond_angstrom": 2.132, "share_of_its_oxygens_on_Si": 0.44, "share_of_its_oxygens_on_Hf": 0.67}, "Zr": {"effective_coordination_number": 5.45, "oxygen_bond_angstrom": 2.074, "share_of_its_oxygens_on_Si": 0.42, "share_of_its_oxygens_on_Hf": 0.63}}, "Si_O_Si_bridges": 39, "oxygens_on_one_Si": 18, "O_O_bonds": 0}, "structure_from_the_learned_potentials": {"cell_angstrom": [10.5, 10.5, 29.0], "elements": "O O O Si O O Si Si O O O O O O Si O O Si Si O O O Si O O Si Si Si Si O O O Si Si O O O O O O O O O Si O Si O O O O O O Si Si Si O Si O Si O Si O O Si O Si Si O O O O O O O Hf O O O Hf O O O Hf O O O O Hf Hf Hf O Hf Hf Hf O Hf Hf O Hf O Hf Hf O O O Hf Hf O O O O O Hf O O O Hf O O O Hf Hf O Hf O Hf Hf O O O O O O O O O Hf O O O O O O O O O O O Zr O O In O In O O Zr Zr O In Zr O O O In O", "tags": "0010101110110011100001100000111101010111100011001100110001111111000011002121222112111212221121211121112122122111121222122221211111122211222212121111111111111111111111", "positions_angstrom": [[1.993, 1.491, 8.888], [4.124, 2.274, 7.491], [3.623, 0.839, 15.341], [9.264, 4.665, 5.966], [8.966, 8.9, 10.08], [5.684, 2.677, 5.459], [4.856, 9.233, 9.399], [3.169, 2.788, 11.488], [8.267, 0.889, 10.327], [8.797, 4.752, 7.521], [2.982, 8.44, 15.04], [0.394, 5.659, 9.407], [2.145, 7.383, 7.951], [10.11, 0.345, 8.643], [9.202, 6.022, 12.761], [8.627, 9.905, 12.474], [3.281, 3.335, 9.933], [0.971, 0.713, 7.88], [4.201, 2.12, 5.885], [4.209, 0.537, 5.523], [8.827, 8.846, 5.976], [1.944, 2.061, 12.275], [8.724, 10.285, 9.239], [0.707, 1.694, 6.597], [6.186, 9.282, 5.955], [2.077, 8.446, 6.718], [9.853, 7.606, 6.286], [4.667, 9.713, 6.343], [1.553, 8.534, 14.176], [4.028, 5.989, 14.098], [1.37, 0.159, 17.319], [8.842, 5.427, 11.259], [0.854, 7.152, 8.915], [9.989, 4.641, 10.275], [7.365, 2.613, 7.59], [6.698, 4.7, 9.189], [4.688, 10.034, 7.932], [3.448, 9.053, 10.269], [0.549, 3.891, 11.171], [1.185, 7.898, 10.297], [5.654, 10.276, 10.378], [10.065, 7.369, 7.912], [2.804, 2.816, 5.312], [7.881, 3.848, 8.508], [5.531, 7.793, 9.21], [8.226, 0.898, 11.956], [1.689, 9.894, 7.323], [1.978, 3.761, 7.589], [9.205, 1.983, 12.626], [9.685, 7.545, 12.432], [3.549, 8.567, 6.042], [7.71, 10.076, 7.979], [2.55, 8.058, 11.165], [4.019, 5.599, 12.497], [2.926, 2.761, 8.458], [8.186, 3.61, 5.293], [1.425, 3.113, 6.203], [4.802, 9.93, 12.908], [7.889, 10.166, 16.273], [6.66, 10.162, 15.224], [5.354, 0.494, 11.801], [6.703, 1.186, 12.382], [4.377, 1.75, 11.62], [8.601, 8.519, 11.639], [9.304, 6.249, 5.55], [7.235, 2.443, 5.968], [7.643, 9.903, 6.369], [7.726, 0.898, 5.677], [9.06, 3.505, 9.582], [3.32, 4.16, 12.378], [0.268, 4.088, 5.633], [0.856, 7.983, 5.734], [8.395, 4.922, 23.654], [5.102, 8.162, 16.239], [1.851, 3.17, 23.278], [1.5, 3.129, 17.972], [8.393, 1.423, 23.65], [0.379, 10.171, 21.893], [9.766, 8.42, 22.18], [5.322, 5.324, 16.157], [6.983, 8.476, 19.763], [0.377, 3.172, 21.891], [2.851, 6.607, 19.496], [8.763, 1.009, 16.14], [9.534, 4.924, 19.85], [3.102, 10.177, 21.695], [4.261, 8.424, 20.013], [1.851, 10.17, 23.28], [1.852, 6.669, 23.274], [7.102, 6.67, 23.282], [5.647, 5.407, 12.301], [1.669, 0.935, 15.501], [4.518, 8.422, 22.177], [3.006, 10.139, 19.575], [3.146, 8.422, 23.646], [8.138, 10.144, 19.668], [8.264, 6.709, 19.532], [8.813, 8.788, 16.31], [7.098, 3.17, 23.279], [0.498, 2.486, 15.014], [8.133, 3.198, 19.567], [5.599, 8.375, 18.279], [0.703, 1.421, 23.707], [1.704, 4.972, 19.733], [3.146, 4.92, 23.645], [9.765, 1.42, 22.179], [0.256, 1.504, 18.488], [5.954, 8.424, 23.707], [5.627, 3.169, 21.889], [0.68, 7.401, 14.901], [9.501, 1.546, 20.118], [7.229, 3.642, 14.717], [5.539, 1.483, 18.407], [3.104, 6.672, 21.691], [10.16, 4.954, 13.477], [5.63, 6.672, 21.892], [4.513, 1.42, 22.179], [0.704, 4.923, 23.704], [4.409, 10.216, 18.117], [8.353, 10.171, 21.696], [7.101, 10.171, 23.279], [9.763, 4.921, 22.179], [8.396, 8.42, 23.652], [2.877, 3.207, 19.538], [0.705, 8.418, 23.705], [0.312, 4.867, 18.078], [6.285, 5.215, 14.334], [4.25, 4.918, 19.953], [6.798, 3.132, 17.933], [4.288, 1.435, 20.035], [6.971, 1.391, 19.799], [8.352, 6.671, 21.696], [0.38, 6.67, 21.885], [5.953, 4.92, 23.704], [4.335, 6.702, 18.126], [1.86, 8.462, 19.16], [4.516, 4.92, 22.175], [5.952, 1.42, 23.705], [3.099, 3.166, 21.692], [3.144, 1.422, 23.655], [9.797, 6.792, 17.994], [8.349, 3.174, 21.695], [6.974, 10.192, 17.752], [5.632, 10.172, 21.886], [9.692, 4.902, 16.317], [6.891, 6.689, 18.005], [3.408, 6.673, 11.456], [7.215, 7.72, 11.662], [3.644, 6.691, 16.065], [0.965, 10.023, 14.419], [2.016, 8.482, 12.627], [9.355, 6.84, 15.672], [8.015, 6.262, 13.995], [6.514, 6.364, 10.324], [7.019, 4.92, 19.793], [1.787, 1.314, 19.781], [4.742, 9.779, 14.857], [0.321, 3.041, 12.926], [9.476, 8.406, 20.062], [8.903, 3.022, 15.76], [5.652, 4.888, 18.262], [9.579, 10.345, 18.345], [4.301, 3.112, 18.095], [9.486, 3.062, 18.013], [0.141, 8.67, 18.009], [2.032, 6.123, 17.395]]}, "structure_after_r2SCAN": {"cell_angstrom": [10.5, 10.5, 29.0], "elements": "O O O Si O O Si Si O O O O O O Si O O Si Si O O O Si O O Si Si Si Si O O O Si Si O O O O O O O O O Si O Si O O O O O O Si Si Si O Si O Si O Si O O Si O Si Si O O O O O O O Hf O O O Hf O O O Hf O O O O Hf Hf Hf O Hf Hf Hf O Hf Hf O Hf O Hf Hf O O O Hf Hf O O O O O Hf O O O Hf O O O Hf Hf O Hf O Hf Hf O O O O O O O O O Hf O O O O O O O O O O O Zr O O In O In O O Zr Zr O In Zr O O O In O", "tags": "0010101110110011100001100000111101010111100011001100110001111111000011002121222112111212221121211121112122122111121222122221211111122211222212121111111111111111111111", "positions_angstrom": [[1.993, 1.491, 8.888], [4.124, 2.274, 7.491], [4.133, 1.348, 14.906], [9.264, 4.665, 5.966], [8.958, 8.968, 10.055], [5.684, 2.677, 5.459], [4.932, 9.265, 9.365], [3.202, 2.82, 11.497], [8.302, 0.988, 10.266], [8.797, 4.752, 7.521], [3.37, 8.738, 14.961], [0.48, 5.637, 9.349], [2.145, 7.383, 7.951], [10.11, 0.345, 8.643], [9.524, 6.243, 12.646], [8.543, 10.043, 12.43], [3.286, 3.332, 9.938], [0.971, 0.713, 7.88], [4.201, 2.12, 5.885], [4.209, 0.537, 5.523], [8.827, 8.846, 5.976], [2.033, 2.205, 12.518], [8.714, 10.341, 9.214], [0.707, 1.694, 6.597], [6.186, 9.282, 5.955], [2.077, 8.446, 6.718], [9.853, 7.606, 6.286], [4.667, 9.713, 6.343], [1.948, 8.744, 14.073], [4.312, 6.172, 13.834], [1.955, 0.566, 16.465], [9.088, 5.462, 11.26], [0.854, 7.152, 8.915], [10.099, 4.603, 10.196], [7.365, 2.613, 7.59], [6.729, 4.735, 9.173], [4.688, 10.034, 7.932], [3.554, 9.051, 10.269], [0.702, 3.775, 10.992], [1.253, 7.885, 10.291], [5.759, 10.33, 10.293], [10.065, 7.369, 7.912], [2.804, 2.816, 5.312], [7.881, 3.848, 8.508], [5.656, 7.861, 9.144], [8.254, 1.057, 11.884], [1.689, 9.894, 7.323], [1.978, 3.761, 7.589], [9.264, 2.11, 12.55], [9.847, 7.791, 12.318], [3.549, 8.567, 6.042], [7.71, 10.076, 7.979], [2.685, 7.958, 11.062], [4.216, 5.61, 12.301], [2.926, 2.761, 8.458], [8.186, 3.61, 5.293], [1.425, 3.113, 6.203], [5.087, 9.949, 12.836], [8.337, 10.587, 15.914], [6.963, 10.971, 15.117], [5.442, 0.56, 11.698], [6.719, 1.417, 12.216], [4.275, 1.642, 11.56], [8.621, 8.645, 11.615], [9.304, 6.249, 5.55], [7.235, 2.443, 5.968], [7.643, 9.903, 6.369], [7.726, 0.898, 5.677], [9.071, 3.52, 9.581], [3.507, 4.174, 12.361], [0.268, 4.088, 5.633], [0.856, 7.983, 5.734], [9.17, 5.206, 23.207], [5.755, 8.447, 15.835], [2.625, 3.454, 22.831], [2.238, 3.492, 17.548], [9.167, 1.707, 23.203], [1.154, 10.455, 21.446], [10.54, 8.704, 21.732], [5.933, 5.552, 15.767], [7.77, 8.704, 19.293], [1.152, 3.456, 21.444], [3.595, 6.913, 19.074], [9.314, 1.347, 15.945], [10.308, 5.22, 19.446], [3.877, 10.461, 21.248], [5.059, 8.73, 19.573], [2.626, 10.454, 22.833], [2.626, 6.953, 22.827], [7.877, 6.954, 22.835], [5.819, 5.365, 12.015], [2.179, 1.396, 14.611], [5.292, 8.706, 21.729], [3.805, 10.417, 19.13], [3.92, 8.706, 23.199], [9.034, 10.374, 19.202], [9.083, 7.042, 19.102], [8.977, 9.151, 15.674], [7.873, 3.454, 22.832], [0.767, 2.848, 14.814], [8.9, 3.451, 19.153], [6.377, 8.659, 17.843], [1.477, 1.705, 23.259], [2.459, 5.286, 19.322], [3.92, 5.204, 23.198], [10.54, 1.704, 21.732], [1.013, 1.722, 17.853], [6.729, 8.708, 23.26], [6.402, 3.453, 21.441], [0.963, 7.944, 15.096], [10.289, 1.733, 19.614], [7.698, 3.762, 14.334], [6.326, 1.737, 17.961], [3.879, 6.956, 21.243], [10.628, 5.297, 13.3], [6.404, 6.956, 21.445], [5.287, 1.704, 21.732], [1.479, 5.207, 23.257], [5.127, 10.508, 17.586], [9.128, 10.455, 21.248], [7.875, 10.455, 22.832], [10.538, 5.205, 21.732], [9.17, 8.704, 23.205], [3.608, 3.494, 19.068], [1.479, 8.702, 23.258], [1.003, 5.182, 17.678], [6.693, 5.283, 13.94], [5.0, 5.197, 19.522], [7.607, 3.407, 17.401], [5.069, 1.687, 19.584], [7.748, 1.714, 19.353], [9.127, 6.955, 21.249], [1.154, 6.954, 21.438], [6.728, 5.204, 23.256], [5.134, 6.963, 17.752], [2.689, 8.792, 18.56], [5.291, 5.204, 21.727], [6.726, 1.704, 23.258], [3.873, 3.45, 21.244], [3.919, 1.706, 23.207], [10.588, 7.215, 17.651], [9.124, 3.458, 21.248], [7.663, 10.488, 17.487], [6.406, 10.456, 21.439], [10.072, 5.253, 16.137], [7.753, 6.982, 17.414], [3.574, 6.567, 11.168], [7.327, 7.702, 11.663], [4.297, 6.971, 15.733], [1.45, 10.246, 13.884], [2.282, 8.153, 12.619], [9.395, 7.158, 15.699], [8.348, 6.401, 13.857], [6.586, 6.433, 10.234], [7.788, 5.204, 19.295], [2.562, 1.534, 19.148], [5.16, 10.194, 14.771], [0.296, 3.296, 12.847], [10.209, 8.688, 19.728], [9.19, 3.375, 15.702], [6.385, 5.158, 17.842], [10.488, 10.394, 17.875], [5.099, 3.405, 17.689], [10.262, 3.343, 17.655], [1.213, 8.954, 17.038], [2.753, 6.438, 17.016]]}, "run_times": ["melt and quench of 2 cells with the learned potential PET-MAD, 64 runs (166 atoms): 2,356 to 4,833 s each on 4 vCPUs (AMD EPYC, Intel Xeon).", "r²SCAN relaxation, 128 runs (166 atoms): 92 to 1,070 s each on 16 vCPUs (AMD EPYC, Intel Xeon).", "HSE06 single point, 4 runs (166 atoms): 469 to 972 s each on 16 vCPUs (AMD EPYC, Intel Xeon)."]}